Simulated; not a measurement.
{"formula": "NdAsO4", "space_group": "P2_1/c", "property": "band gap", "method": {"name": "HSE06, without phonons or spin–orbit coupling", "program": "our DFT code"}, "notes": ["Real 4f levels can lie within the gap, and absorb light below it.", "Coordinates of k are in the reciprocal axes of the conventional cell.", "The remaining notes are on the crystal's structure and ground state.", "A real form can lie above another if it is made at high pressure or temperature. DFT can also misrank two forms, as r²SCAN puts rutile above anatase, and hcp Co above bcc.", "Nd is calculated as trivalent, with its 4f electrons held in the core, so their moment and levels are left out. Its PAW file is pslibrary's, regenerated with an added f projector that was set by agreement with VASP."], "structure": {"cell": {"a": 6.692, "b": 7.127, "c": 8.307, "beta": 126.28}, "sites": [["Nd", "4e", 0.1849, 0.1519, 0.2811], ["As", "4e", 0.3106, 0.6619, 0.1975], ["O", "4e", 0.1075, 0.6573, 0.6084], ["O", "4e", 0.1731, 0.0038, 0.7463], ["O", "4e", 0.3483, 0.6064, 0.0191], ["O", "4e", 0.3931, 0.212, 0.1154]], "relaxed_in": "r²SCAN", "starting_structure": "a calculated one from the Materials Project"}, "values": {"band_gap_eV": 6.24, "gap_type": "indirect", "valence_top_at": "zone-boundary point k = (0.5, 0, 0)", "conduction_bottom_at": "Γ", "least_direct_gap_eV": 6.3, "least_direct_gap_at": "Γ"}, "ground_state": {"method": "r²SCAN", "program": "our DFT code", "energy_above_hull_meV_per_atom": 9, "band_gap_eV": 5.04, "magnetic_order_without_4f_moments": "none"}, "notes_on_the_results": {"notes": ["The remaining notes are on the crystal's structure and ground state.", "The crystal lies 9 meV per atom above another structure of this formula, one from the Materials Project in space group I4_1/a."], "on_the_method": {"known_error": "In our tests on 19 crystals other than halides to which it gave over 6 eV, HSE06 missed the measured gap, mostly an edge of absorption, by 0.65 eV on average, and was usually too narrow."}}, "run_times": {"this_property": ["Our DFT code, HSE06 single point with band energies (24 atoms, 3×3×3 k-mesh, bands at 7 k-points): 3.4 min on 16 vCPUs (AMD EPYC)."]}}